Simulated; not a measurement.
{"material": "amorphous HfO₂ on monolayer MoS₂", "family": "amorphous insulators on monolayer channels", "design": {"channel": "MoS2", "host": "Hf", "guest": null, "share": 0.2, "nitrogen": 0}, "what": "one periodic stack of amorphous HfO₂ and monolayer MoS₂, with two interfaces", "formula": "Hf37Mo12H8O78S24", "method": "A stack is periodic, with one perfect trigonal prismatic sheet of 12 formula units between the two faces of a film of the insulator. The film was melted and quenched alone by the learned potential PET-MAD, with every mass set to 25 u, and four hydrogens on each face, which extra anions balance (two H₂O in an oxide). Restraints kept it within 21 Å, the anions apart, and each hydrogen on an anion near its face. That potential, with D3's dispersion, laid the sheet on the film and set the stack's height. Then r²SCAN+rVV10 relaxed its atoms for up to about eight steps at Γ, and r²SCAN at one other k-point lined up the sheet and the film's middle by the potentials at their atoms. The insulator's edges are medians over 6 cells of the glass alone, which PET-MAD quenched and r²SCAN relaxed. They are from PBE0 with 1/ε∞ of exact exchange, in one snapshot of PET-MAD's zero-point and 300 K vibrations. The sheet is cut from the 2H crystal, as r²SCAN+rVV10 relaxes that. Its edges are the free sheet's in HSE06, each moved as spin–orbit coupling moves r²SCAN's. The code is our DFT code, but for the crystal, the spin–orbit shifts and the glass's ε∞, which are VASP's.", "check_against_measurements": {"summary": "This method failed its check, against 20 barriers for holes by photoemission on MoS₂ and WS₂ of one or more layers. A change of insulator was 1.31 eV off (root mean square), where 0.5 was allowed and predicting no change gives 1.28. The values were 1.0 eV off, and the worst, one each of TiO₂ and ZnO, 2.5 eV. Three changes of channel on silica were 0.95 eV off, against 0.57. Six conduction edges by internal photoemission were from 0.4 eV too low to 1.4 eV too high. These figures are from before hydrogen was tethered to the anions in the melt. The channel's gap, which the barrier for electrons subtracts, is unchecked, as are the density, the permittivity and the bonds.", "properties": {}}, "caveats": ["The barriers rest on the dipoles of the film's faces, which the potential and the assumed amount of hydrogen set, and the standard errors leave that out. The potential feels no long-range field, and nothing keeps a film unpolarised. So a stack's barriers are for the film's middle, between faces whose own can differ by 2 eV. An insulator that is grown on a sheet may meet it quite differently, and its screening of the sheet's gap isn't included.", "A stack has a gap if r²SCAN gives it over 0.3 eV at its one k-point. The others are averaged in, and the mean is unsound if they are the majority.", "By our own rule, a cell is partly crystallised if its cations' strongest Bragg peak is over half a perfect crystal's. Glassy ones have 0.15 to 0.4 of it, and some lie between.", "The hybrid's gaps of these glasses can miss those of real films by about 2 eV either way. Silica's is 9.9 eV against a measured 8.9 (Afanas'ev and Stesmans, 2000).", "The quick quench leaves defects in some films, such as molecules of water, or silicon with under four anions."], "against_photoemission": "In this design's estimate for four sheets, against channels of more than one layer, the barrier for holes is 0.36 eV above the median of 2 series of measurements (whose values span 0.2 eV).", "this_stack": {"electron_barrier_ev": 2.62, "hole_barrier_ev": 1.525, "r2scan_gap_at_one_k_point_ev": 2.138}, "mean_of_all_stacks": {"electron_barrier_ev": 2.431, "hole_barrier_ev": 1.713, "percent_with_a_gap": 100.0}, "partly_crystallised": false, "strongest_bragg_peak_of_the_cations": 0.43, "closest_pair_across_without_hydrogen": {"atoms": "S–O", "angstrom": 3.13}, "hydrogens_on_no_anion": 0, "quench_ps": 14.1, "structure_from_learned_potential": {"lattice_angstrom": [[11.0, 0.0, 0.0], [-5.5, 9.526, 0.0], [0.0, 0.0, 25.7]], "sites_fractional": [["Mo", 0.1626, 0.6698, 0.0597], ["S", 0.8295, 0.3365, 0.9991], ["S", 0.8307, 0.3375, 0.1202], ["Mo", 0.3295, 0.0028, 0.0603], ["S", 0.9969, 0.6707, 0.9992], ["S", 0.9967, 0.6702, 0.1202], ["Mo", 0.1644, 0.17, 0.06], ["S", 0.831, 0.8367, 0.9993], ["S", 0.8304, 0.8366, 0.1204], ["Mo", 0.3299, 0.503, 0.0599], ["S", 0.9977, 0.1698, 0.9993], ["S", 0.9983, 0.1713, 0.1199], ["Mo", 0.4961, 0.8357, 0.0598], ["S", 0.1635, 0.5038, 0.9991], ["S", 0.162, 0.5037, 0.1198], ["Mo", 0.4967, 0.3377, 0.0602], ["S", 0.1638, 0.0033, 0.9997], ["S", 0.1631, 0.0034, 0.1207], ["Mo", 0.6641, 0.6705, 0.0597], ["S", 0.3303, 0.3365, 0.9995], ["S", 0.3302, 0.3368, 0.1206], ["Mo", 0.8306, 0.0028, 0.0598], ["S", 0.4969, 0.6698, 0.9993], ["S", 0.4973, 0.6702, 0.1203], ["Mo", 0.6641, 0.1706, 0.0601], ["S", 0.3297, 0.8363, 0.9995], ["S", 0.3295, 0.8358, 0.1204], ["Mo", 0.8306, 0.5036, 0.0596], ["S", 0.497, 0.1712, 0.0007], ["S", 0.4971, 0.1708, 0.1205], ["Mo", 0.9969, 0.8366, 0.06], ["S", 0.6633, 0.5035, 0.9995], ["S", 0.6646, 0.5044, 0.1196], ["Mo", 0.9965, 0.337, 0.0594], ["S", 0.6634, 0.0032, 0.9996], ["S", 0.6627, 0.0029, 0.1201], ["O", 0.9634, 0.0816, 0.6273], ["O", 0.6168, 0.9707, 0.8175], ["O", 0.635, 0.738, 0.6623], ["Hf", 0.9563, 0.4841, 0.3391], ["O", 0.4481, 0.519, 0.4903], ["O", 0.9435, 0.8313, 0.4065], ["O", 0.6984, 0.2181, 0.649], ["Hf", 0.7769, 0.1511, 0.4746], ["O", 0.1531, 0.2759, 0.7594], ["O", 0.5227, 0.9053, 0.6956], ["O", 0.6211, 0.4413, 0.4682], ["Hf", 0.9616, 0.822, 0.3263], ["O", 0.5793, 0.1342, 0.7464], ["O", 0.6563, 0.713, 0.4358], ["O", 0.464, 0.9458, 0.5987], ["O", 0.5462, 0.4136, 0.5783], ["Hf", 0.1762, 0.987, 0.4324], ["Hf", 0.9846, 0.7057, 0.5578], ["Hf", 0.6327, 0.5728, 0.5322], ["Hf", 0.1097, 0.4249, 0.5146], ["O", 0.1284, 0.4673, 0.3683], ["O", 0.4094, 0.8786, 0.4931], ["O", 0.3436, 0.3377, 0.2879], ["O", 0.156, 0.9803, 0.3415], ["Hf", 0.1294, 0.6729, 0.453], ["O", 0.0007, 0.3267, 0.6592], ["O", 0.3244, 0.6648, 0.6574], ["O", 0.8352, 0.2625, 0.3292], ["O", 0.1803, 0.8035, 0.5966], ["O", 0.9542, 0.5788, 0.4106], ["Hf", 0.1599, 0.9415, 0.6549], ["O", 0.0463, 0.9241, 0.5863], ["Hf", 0.8887, 0.0894, 0.2974], ["Hf", 0.0722, 0.2724, 0.4069], ["O", 0.5234, 0.0042, 0.341], ["Hf", 0.1154, 0.5316, 0.6411], ["O", 0.073, 0.4793, 0.2753], ["O", 0.84, 0.1318, 0.2303], ["O", 0.4553, 0.7703, 0.404], ["O", 0.8468, 0.4585, 0.744], ["Hf", 0.4488, 0.9571, 0.4116], ["O", 0.7302, 0.4316, 0.3592], ["O", 0.2566, 0.6013, 0.4726], ["Hf", 0.5626, 0.4626, 0.3106], ["O", 0.6847, 0.5203, 0.6946], ["O", 0.7959, 0.676, 0.5894], ["O", 0.6476, 0.5224, 0.244], ["Hf", 0.3091, 0.1824, 0.3393], ["O", 0.4542, 0.0248, 0.89], ["Hf", 0.3931, 0.3268, 0.4578], ["O", 0.1374, 0.8319, 0.4978], ["O", 0.3488, 0.0908, 0.6118], ["Hf", 0.826, 0.8615, 0.6198], ["O", 0.4443, 0.6886, 0.7526], ["Hf", 0.3188, 0.2562, 0.7476], ["O", 0.3002, 0.928, 0.7001], ["Hf", 0.4769, 0.7252, 0.4807], ["O", 0.837, 0.6852, 0.4934], ["O", 0.507, 0.248, 0.3073], ["O", 0.3784, 0.4202, 0.6832], ["O", 0.0875, 0.2337, 0.3261], ["Hf", 0.643, 0.3459, 0.7477], ["O", 0.6383, 0.1561, 0.4265], ["Hf", 0.393, 0.3025, 0.6257], ["Hf", 0.5044, 0.0784, 0.6679], ["O", 0.9371, 0.945, 0.2776], ["O", 0.7318, 0.9348, 0.3364], ["Hf", 0.3279, 0.9584, 0.5462], ["O", 0.7231, 0.6588, 0.3469], ["O", 0.3243, 0.8432, 0.8006], ["O", 0.3891, 0.1102, 0.3984], ["Hf", 0.5502, 0.5874, 0.7239], ["Hf", 0.3148, 0.758, 0.7258], ["O", 0.2009, 0.5066, 0.5791], ["Hf", 0.814, 0.1693, 0.6053], ["O", 0.9485, 0.557, 0.6206], ["O", 0.6232, 0.2822, 0.8268], ["Hf", 0.7678, 0.5858, 0.4185], ["O", 0.0189, 0.5622, 0.5184], ["O", 0.7027, 0.7495, 0.765], ["O", 0.2348, 0.8397, 0.4064], ["O", 0.1816, 0.1224, 0.6871], ["O", 0.7072, 0.9645, 0.6173], ["Hf", 0.5083, 0.7951, 0.62], ["O", 0.8416, 0.9241, 0.5424], ["O", 0.447, 0.3859, 0.3844], ["Hf", 0.8399, 0.8963, 0.4653], ["Hf", 0.639, 0.2095, 0.3497], ["O", 0.9674, 0.2252, 0.5431], ["O", 0.8431, 0.0447, 0.7265], ["Hf", 0.6577, 0.8946, 0.7516], ["O", 0.6688, 0.9331, 0.4721], ["O", 0.9774, 0.6581, 0.3066], ["O", 0.2738, 0.4964, 0.2244], ["O", 0.5082, 0.4207, 0.7731], ["O", 0.714, 0.175, 0.5422], ["O", 0.4566, 0.5936, 0.3171], ["O", 0.327, 0.112, 0.4952], ["O", 0.1958, 0.3282, 0.4727], ["O", 0.0512, 0.0169, 0.4828], ["O", 0.4699, 0.2425, 0.6922], ["O", 0.9578, 0.3363, 0.4521], ["Hf", 0.8919, 0.6017, 0.69], ["O", 0.554, 0.7163, 0.5548], ["Hf", 0.5975, 0.752, 0.3611], ["O", 0.107, 0.6415, 0.707], ["Hf", 0.0259, 0.1825, 0.7004], ["O", 0.332, 0.1229, 0.7947], ["Hf", 0.4666, 0.0638, 0.8157], ["Hf", 0.2449, 0.4504, 0.2987], ["O", 0.9571, 0.8122, 0.679], ["O", 0.9011, 0.0877, 0.4255], ["O", 0.2368, 0.2579, 0.5785], ["Hf", 0.0613, 0.1038, 0.5527], ["O", 0.2072, 0.1826, 0.4073], ["H", 0.0733, 0.5067, 0.2397], ["H", 0.6741, 0.5321, 0.208], ["H", 0.8392, 0.0882, 0.1978], ["H", 0.3474, 0.4869, 0.2081], ["H", 0.476, 0.0712, 0.923], ["H", 0.3368, 0.7933, 0.829], ["H", 0.611, 0.3356, 0.8537], ["H", 0.62, 0.9407, 0.8523]]}, "structure_after_r2scan": {"lattice_angstrom": [[11.0, 0.0, 0.0], [-5.5, 9.526, 0.0], [0.0, 0.0, 25.7]], "sites_fractional": [["Mo", 0.1561, 0.6954, 0.0602], ["S", 0.823, 0.3618, 0.9992], ["S", 0.8235, 0.3625, 0.121], ["Mo", 0.3229, 0.0285, 0.0603], ["S", 0.99, 0.6959, 0.9993], ["S", 0.9894, 0.6953, 0.121], ["Mo", 0.1568, 0.1955, 0.0601], ["S", 0.8236, 0.8629, 0.9993], ["S", 0.823, 0.8623, 0.121], ["Mo", 0.3227, 0.5287, 0.0603], ["S", 0.9901, 0.1955, 0.9993], ["S", 0.9909, 0.1962, 0.1208], ["Mo", 0.4889, 0.8616, 0.0602], ["S", 0.1564, 0.529, 0.9994], ["S", 0.1556, 0.5286, 0.1208], ["Mo", 0.4893, 0.3622, 0.06], ["S", 0.1566, 0.0286, 0.9994], ["S", 0.1563, 0.0287, 0.1211], ["Mo", 0.6565, 0.6965, 0.0598], ["S", 0.3228, 0.3624, 0.9993], ["S", 0.3233, 0.362, 0.1209], ["Mo", 0.8237, 0.0292, 0.0602], ["S", 0.4891, 0.6955, 0.9993], ["S", 0.4897, 0.6953, 0.1209], ["Mo", 0.6567, 0.1961, 0.0603], ["S", 0.3224, 0.8617, 0.9995], ["S", 0.3226, 0.8617, 0.1212], ["Mo", 0.8237, 0.5288, 0.0598], ["S", 0.4896, 0.1957, 0.9998], ["S", 0.4897, 0.196, 0.121], ["Mo", 0.9897, 0.8622, 0.0602], ["S", 0.6565, 0.5292, 0.9992], ["S", 0.6569, 0.5295, 0.1198], ["Mo", 0.9896, 0.3621, 0.06], ["S", 0.6564, 0.0287, 0.9996], ["S", 0.6558, 0.0286, 0.1206], ["O", 0.9668, 0.0752, 0.6261], ["O", 0.6224, 0.9618, 0.8154], ["O", 0.6382, 0.7349, 0.664], ["Hf", 0.958, 0.4761, 0.3396], ["O", 0.4509, 0.5112, 0.4901], ["O", 0.9447, 0.8227, 0.4064], ["O", 0.7008, 0.2092, 0.6495], ["Hf", 0.7804, 0.1449, 0.475], ["O", 0.1541, 0.2622, 0.7594], ["O", 0.5244, 0.8974, 0.6949], ["O", 0.6237, 0.434, 0.4687], ["Hf", 0.9608, 0.8125, 0.3262], ["O", 0.5823, 0.1261, 0.746], ["O", 0.6592, 0.7051, 0.4359], ["O", 0.4651, 0.9373, 0.5982], ["O", 0.5473, 0.4051, 0.5787], ["Hf", 0.1759, 0.9777, 0.4316], ["Hf", 0.9858, 0.698, 0.5573], ["Hf", 0.6347, 0.5641, 0.5329], ["Hf", 0.1113, 0.416, 0.5141], ["O", 0.1327, 0.4623, 0.3679], ["O", 0.4091, 0.8684, 0.4931], ["O", 0.3426, 0.3303, 0.2889], ["O", 0.1558, 0.9711, 0.3418], ["Hf", 0.134, 0.6664, 0.4533], ["O", 0.0037, 0.3195, 0.6587], ["O", 0.3262, 0.6574, 0.6572], ["O", 0.8375, 0.2539, 0.3314], ["O", 0.1823, 0.7941, 0.5968], ["O", 0.958, 0.5729, 0.4109], ["Hf", 0.1624, 0.9321, 0.6545], ["O", 0.05, 0.9162, 0.5859], ["Hf", 0.888, 0.0807, 0.2976], ["Hf", 0.0739, 0.2633, 0.4066], ["O", 0.5265, 0.9973, 0.3411], ["Hf", 0.1174, 0.5251, 0.6408], ["O", 0.0679, 0.4632, 0.2748], ["O", 0.826, 0.1176, 0.2321], ["O", 0.4604, 0.7643, 0.4046], ["O", 0.8494, 0.4533, 0.7436], ["Hf", 0.4522, 0.9493, 0.4117], ["O", 0.7328, 0.4246, 0.3594], ["O", 0.2593, 0.5921, 0.4722], ["Hf", 0.5632, 0.4542, 0.3118], ["O", 0.6855, 0.511, 0.6933], ["O", 0.7981, 0.6692, 0.5902], ["O", 0.6453, 0.5152, 0.2445], ["Hf", 0.311, 0.1729, 0.3389], ["O", 0.4653, 0.0303, 0.8901], ["Hf", 0.3943, 0.3173, 0.458], ["O", 0.1385, 0.8247, 0.4977], ["O", 0.3504, 0.0823, 0.6115], ["Hf", 0.8284, 0.8554, 0.62], ["O", 0.447, 0.6802, 0.7513], ["Hf", 0.3207, 0.2442, 0.7474], ["O", 0.3031, 0.9208, 0.7], ["Hf", 0.4776, 0.7144, 0.4809], ["O", 0.839, 0.6767, 0.4939], ["O", 0.5095, 0.2416, 0.3071], ["O", 0.3795, 0.4115, 0.6826], ["O", 0.0854, 0.2251, 0.326], ["Hf", 0.646, 0.3377, 0.7463], ["O", 0.6399, 0.1476, 0.4269], ["Hf", 0.393, 0.2929, 0.6255], ["Hf", 0.506, 0.0696, 0.6672], ["O", 0.9364, 0.9364, 0.2779], ["O", 0.7355, 0.9287, 0.3386], ["Hf", 0.3285, 0.9497, 0.5459], ["O", 0.7261, 0.6514, 0.347], ["O", 0.3297, 0.8352, 0.8006], ["O", 0.3913, 0.1026, 0.3983], ["Hf", 0.551, 0.5765, 0.7237], ["Hf", 0.3172, 0.7507, 0.7252], ["O", 0.201, 0.5001, 0.5786], ["Hf", 0.8176, 0.1629, 0.6054], ["O", 0.9503, 0.55, 0.6203], ["O", 0.6259, 0.2758, 0.8253], ["Hf", 0.771, 0.5782, 0.4192], ["O", 0.0229, 0.5557, 0.518], ["O", 0.704, 0.737, 0.7655], ["O", 0.2381, 0.8329, 0.4066], ["O", 0.1857, 0.1156, 0.6853], ["O", 0.7094, 0.9579, 0.6162], ["Hf", 0.5108, 0.7884, 0.6199], ["O", 0.8441, 0.9151, 0.5424], ["O", 0.45, 0.3766, 0.3847], ["Hf", 0.8414, 0.889, 0.4656], ["Hf", 0.6407, 0.2019, 0.3503], ["O", 0.969, 0.2151, 0.5416], ["O", 0.8473, 0.0314, 0.724], ["Hf", 0.6612, 0.8819, 0.7496], ["O", 0.6717, 0.9273, 0.4725], ["O", 0.979, 0.65, 0.3068], ["O", 0.2859, 0.5108, 0.2268], ["O", 0.5091, 0.4103, 0.7725], ["O", 0.7193, 0.1727, 0.5425], ["O", 0.4577, 0.585, 0.319], ["O", 0.3282, 0.1043, 0.495], ["O", 0.1985, 0.3203, 0.4723], ["O", 0.0526, 0.0093, 0.4821], ["O", 0.4712, 0.2331, 0.6918], ["O", 0.9611, 0.3305, 0.4513], ["Hf", 0.8931, 0.5958, 0.6892], ["O", 0.5558, 0.7072, 0.5553], ["Hf", 0.6009, 0.7444, 0.3617], ["O", 0.1088, 0.6357, 0.7065], ["Hf", 0.0296, 0.174, 0.6993], ["O", 0.3342, 0.111, 0.7942], ["Hf", 0.4722, 0.056, 0.8146], ["Hf", 0.2465, 0.4448, 0.2996], ["O", 0.9602, 0.8065, 0.6787], ["O", 0.9044, 0.0812, 0.4262], ["O", 0.2402, 0.2515, 0.5771], ["Hf", 0.0648, 0.0955, 0.552], ["O", 0.2093, 0.1747, 0.4067], ["H", 0.0751, 0.5008, 0.2404], ["H", 0.6663, 0.525, 0.208], ["H", 0.7841, 0.0592, 0.2022], ["H", 0.3727, 0.5218, 0.2134], ["H", 0.5099, 0.0831, 0.9208], ["H", 0.3415, 0.7828, 0.8284], ["H", 0.6113, 0.3296, 0.8514], ["H", 0.6311, 0.9349, 0.8503]]}, "definitions": "The barrier for holes is the channel's valence edge less the insulator's, and that for electrons is the insulator's conduction edge less the channel's. By our own rule, the glass's valence edge passes over one filled level for every 20 anions, which in oxides usually puts it 0.2 to 0.7 eV under the highest, and with nitrogen can put it further. Its conduction edge passes over up to as many empty levels that are spread over fewer than ten atoms.", "run_times": ["r²SCAN and HSE06 on the channel in our DFT code, 2 runs (3 to 12 atoms): 8 to 30 s each on 16 vCPUs (AMD EPYC, Intel Xeon).", "melt, quench and vibrations of the glass with PET-MAD, 6 runs (99 atoms): 858 to 1,550 s each on 4 vCPUs (AMD EPYC, Intel Xeon).", "r²SCAN relaxation of the glass in our DFT code, 6 runs (99 atoms): 121 to 575 s each on 16 vCPUs (AMD EPYC, Intel Xeon).", "levels of the glass in our DFT code, once with HSE06 and twice with dielectric-dependent PBE0, 6 runs (99 atoms): 457 to 883 s each on 16 vCPUs (AMD EPYC, Intel Xeon).", "melt and quench of the film with PET-MAD, 16 runs (123 atoms): 1,897 to 2,821 s each on 4 vCPUs (AMD EPYC).", "relaxation of the sheet on the film with PET-MAD and D3, 16 runs (159 atoms): 453 to 829 s each on 4 vCPUs (AMD EPYC).", "r²SCAN+rVV10 relaxation of the stack in our DFT code, 16 runs (159 atoms): 71 to 207 s each on 16 vCPUs (AMD EPYC, Intel Xeon)."]}